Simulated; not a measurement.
{"formula": "BaSn4", "space_group": "I4/mmm", "property": "relaxed structure and formation energy", "method": {"name": "r²SCAN", "program": "dft", "known_error": "On alloys and other crystals with few anions or none in our tests, it missed measured formation enthalpies by 0.05 eV per atom and volumes by 1.5% on average. Its competing phases and elements may have used any of our builds. Put on one zero, their energies agreed within 0.13 meV per atom in nine of ten, but about one magnetic run in fifty ended in another state."}, "notes": ["The values with spin–orbit coupling rest on a further run, with no atom moved. All the others leave it out.", "The hull is built from a list of measured and predicted phases of these elements, in the same method. Most of those were relaxed by a learned potential and then loosely by DFT, which in a few left the potential's cell as it was.", "The states at the Fermi level are averaged over about 0.1 eV.", "A label such as Sn1 counts that element's sites, in the structure's order.", "The formation energy is relative to bcc Ba and grey Sn.", "r²SCAN puts grey tin, the reference for Sn, about 0.1 eV per atom too far below white tin, the metal (against the real difference in Mehl et al., arXiv:2010.07168). So a metal's formation energy can be about 0.1 eV too high for each Sn atom, as our fit to measured intermetallics also finds, with a wide scatter. That changes its energy above the hull only where elemental Sn is a competing phase."], "structure": {"cell": {"a": 5.615, "c": 10.337}, "sites": [["Ba", "2a", 0, 0, 0], ["Sn", "4d", 0, 0.5, 0.25], ["Sn", "4e", 0, 0, 0.3581]], "relaxed_in": "r²SCAN", "before_relaxation": {"source": "a calculated one from the Alexandria database", "space_group": "I4/mmm", "cell": {"a": 5.435, "c": 11.575}, "sites": [["Ba", "2a", 0, 0, 0], ["Sn", "4d", 0, 0.5, 0.25], ["Sn", "4e", 0, 0, 0.3687]]}}, "values": {"formation_energy_eV_per_atom": -0.326, "energy_above_hull_meV_per_atom": 91, "cohesive_energy_eV_per_atom": 3.34, "band_gap_eV": 0.0, "states_at_fermi_level_per_eV_per_atom": 0.43, "unenhanced_sommerfeld_coefficient_mJ_per_K2_per_mol_of_atoms": 1.01, "density_g_per_cm3": 6.24, "volume_Å3_per_atom": 32.59, "magnetic_order": "none", "formation_energy_with_spin_orbit_eV_per_atom": -0.327, "band_gap_with_spin_orbit_eV": 0.0, "states_at_fermi_level_with_spin_orbit_per_eV_per_atom": 0.43, "dimensions_of_bonding": 3, "is_polar": false, "nearest_neighbours_Å": {"Sn–Sn": 2.93, "Ba–Sn": 3.7}, "neighbours": {"Ba": "18 Sn (2 at 3.70, 8 at 3.82 and 8 at 4.23 Å)", "Sn1": "4 Sn at 3.02 Å and 4 Ba at 3.82 Å", "Sn2": "5 Sn (1 at 2.93 and 4 at 3.02 Å) and 5 Ba (1 at 3.70 and 4 at 4.23 Å)"}, "lowest_mixture_of_other_formulas": [{"formula": "BaSn2", "space_group": "P-3m1", "share_of_atoms": 0.6, "formation_energy_eV_per_atom": -0.696, "structure_is_from": "the Materials Project"}, {"formula": "Sn", "share_of_atoms": 0.4}], "energy_above_that_mixture_meV_per_atom": 91}, "notes_on_the_results": {"notes": ["DFT reaches this structure both by itself and after a learned potential has taken the relaxation's first steps. No distortion of lower symmetry was looked for, except any that an order of spins or orbitals brings, so the crystal may be unstable against one.", "Another structure of this formula, one built by analogy in space group Cmcm, lies 6 meV per atom above the crystal.", "No lower state came from starting with parallel or opposed spins."]}, "run_times": {"relaxation_and_ground_state": ["The learned potential PET-MAD, first guess at the structure, which DFT may not use (5 atoms): 15 s on 4 vCPUs (AMD EPYC).", "r²SCAN single point, 12 runs: from 8 s (5 atoms, 75 k-points, spin-polarised) to 28 s (10 atoms, 128 k-points, spin-polarised, light settings) on 4 vCPUs (Intel Xeon), summing to 3.1 min.", "r²SCAN relaxation, 3 runs (5 atoms): from 9 s (5×5×5 k-mesh, 2 steps) to 17 s (245 k-points, 5 steps) on 4 vCPUs (Intel Xeon), summing to 41 s.", "r²SCAN single point with band energies (5 atoms, 288 k-points, bands at 153 k-points): 25 s on 4 vCPUs (Intel Xeon).", "r²SCAN single point with density of states (5 atoms, 5×5×5 k-mesh, 10×10×10 k-mesh for the density of states): 10 s on 4 vCPUs (Intel Xeon).", "r²SCAN+SOC single point with density of states (5 atoms, 5×5×5 k-mesh, 10×10×10 k-mesh for the density of states): 8 s on 16 vCPUs (AMD EPYC).", "Together these used 21 vCPU-minutes."]}}